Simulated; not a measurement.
{"formula": "La2CuGa3", "space_group": "Fmmm", "property": "Bader charges", "method": {"name": "r²SCAN, with Bader's analysis of the density", "program": "our DFT code", "known_error": "In our tests on over 100 crystals, our DFT code's and VASP's mean charges of an element differed by 0.01 e in the median, and by about 0.3 e at most, in perchlorates, where our DFT code's match a calculation with all the electrons."}, "notes": ["A Bader charge is not an oxidation state: in a salt it's usually smaller, and in an alloy it also counts how the atoms share the space.", "Our own script averages the atoms' charges, and gives any maximum of the density on a bond between two like atoms of a non-metal or metalloid to those atoms.", "Electrons between the atoms, as in an electride, count as an atom's unless the density has a maximum there."], "values": {"mean_charges_e": {"La": 1.48, "Cu": -0.61, "Ga": -0.78}, "mean_basin_volumes_Å3": {"La": 23.8, "Cu": 20.1, "Ga": 23.9}}, "structure": {"cell": {"a": 8.5, "b": 8.728, "c": 15.03}, "sites": [["La", "8f", 0.25, 0.25, 0.25], ["La", "8g", 0.2399, 0, 0], ["Cu", "8i", 0, 0, 0.1668], ["Ga", "8i", 0, 0, 0.3324], ["Ga", "16m", 0, 0.2482, 0.4161]], "relaxed_in": "r²SCAN", "starting_structure": "a calculated one from the Alexandria database"}, "ground_state": {"method": "r²SCAN", "program": "our DFT code", "energy_above_hull_meV_per_atom": 23, "magnetic_order": "none"}, "run_times": {"this_property": ["Our DFT code, r²SCAN single point with Bader charges (12 atoms, 360 k-points): 24 s on 16 vCPUs (Intel Xeon)."]}}